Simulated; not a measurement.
{"formula": "Hf2FeCo2", "space_group": "Immm", "property": "orbital make-up of the electronic states", "method": {"name": "r²SCAN, with Löwdin's projections of the states", "program": "our DFT code", "known_error": "In our tests on 61 crystals, our DFT code and VASP agreed within 0.05 eV on a centre and 1 point on a share nine times in ten, but another choice of orbitals often changes a share by 10 to 60% of itself, and typically moves a centre by 0.1 eV, or by 0.3 for an early metal's d and 0.7 for a metal's p."}, "notes": ["Our DFT code projects the states on free atoms' orbitals, made orthogonal by Löwdin's method, and our own script averages over energy, so counts and shares are approximate.", "A shell's centre is the mean energy of the middle 80% of its filled states, over all its element's atoms, and its marks are the means around their 10% and 90% points. Its count includes its share of the bonds, so a formally empty shell has one too.", "Energies are from the Fermi level, and states are counted down to −12 eV, or −17 for Hf 5d. A shell may have gaps between its marks, so its centre is a mean and needn't be a level. Weight in a distant band can pull a mark far out, and the centre too.", "Densities of states are of both spins, and are converged to about 5%, except beside narrow peaks and in dips. Those at the Fermi level are averaged over about 0.1 eV, so beside a steep edge they take in its tail.", "The rest of the states lies in shells that aren't named, such as most elements' outer s, or in no orbital, as between the atoms. Most metals' empty p shells aren't projected on, so their neighbours' counts and shares take in part of that weight.", "These states are calculated without spin–orbit coupling, which would split Hf 5d.", "The remaining notes are on the crystal's structure and ground state.", "r²SCAN puts the magnetic metals Cr, Fe and Co too low in energy beside many of their compounds, so one that has been made can seem unstable, most of all where that element is among its competing phases.", "r²SCAN can give a metal moments that are too large, or that the real one lacks, and can choose the wrong order."], "caution": "The crystal's structure or ground state is in some doubt; see the notes after the results.", "values": {"filled_shells": {"Hf 5d": {"electrons_per_atom": 3.1, "centre_eV": -2.47, "lower_mark_eV": -4.6, "upper_mark_eV": -0.5}, "Fe 3d": {"electrons_per_atom": 6.7, "centre_eV": -2.95, "lower_mark_eV": -4.5, "upper_mark_eV": -1.1}, "Co 3d": {"electrons_per_atom": 7.9, "centre_eV": -2.28, "lower_mark_eV": -3.8, "upper_mark_eV": -0.9}}, "states_at_the_fermi_level_per_eV_per_atom": 0.78, "mean_states_per_eV_per_atom_in_ranges_from_the_fermi_level": {"−1.5 to 0 eV": 0.93, "−0.3 to 0 eV": 0.67, "0 to 0.3 eV": 0.85, "0 to 1.5 eV": 0.96}, "shares_at_the_fermi_level_percent": {"Hf 5d": 37, "Co 3d": 37, "Fe 3d": 11, "the rest": 15}, "states_at_the_fermi_level_per_eV_per_atom_of_its_element": {"Hf 5d": 0.73, "Fe 3d": 0.43, "Co 3d": 0.72}}, "structure": {"cell": {"a": 3.842, "b": 5.14, "c": 7.673}, "sites": [["Hf", "4i", 0, 0, 0.2966], ["Fe", "2b", 0, 0.5, 0.5], ["Co", "4g", 0, 0.2635, 0]], "relaxed_in": "r²SCAN", "starting_structure": "a calculated one from the Alexandria database"}, "ground_state": {"method": "r²SCAN", "program": "our DFT code", "energy_above_hull_meV_per_atom": 126, "magnetic_order": "antiferromagnetic"}, "notes_on_the_results": {"notes": ["Within 1.5 eV of the Fermi level the density of states, per eV and atom and averaged over about 0.1 eV, is highest (1.46) at +1.40 eV. Within 1.5 eV of the Fermi level it is lowest (0.61) at −0.25 eV.", "The remaining notes are on the crystal's structure and ground state.", "Against the structure on which the magnetic orders were first compared, the lowest one's relaxation strains the crystal by up to 2.8%."]}, "run_times": {"this_property": ["Our DFT code, r²SCAN single point with density of states (10 atoms, 315 k-points, 1,989-point k-mesh for the density of states, spin-polarised): 52 s on 16 vCPUs (AMD EPYC)."]}}